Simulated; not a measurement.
{"formula": "MgGeN2", "space_group": "Pna2_1", "property": "dielectric response", "method": {"name": "r²SCAN perturbation theory, at 0 K", "program": "dft", "known_error": "In our tests against measurements, in r²SCAN, electronic permittivities of main-group and closed-shell compounds were typically 4% too high (65 crystals), and static ones under 20 were 4% off (85, mostly measured at room temperature)."}, "notes": ["The indices and the reflectance, at normal incidence, hold well below the gap and above the vibrations, and the polarisability is by Clausius and Mossotti's relation. A single permittivity is a mean over directions, and the single index and the reflectance follow from the mean electronic permittivity. The principal indices are listed lowest first, and the birefringence is their spread.", "Tensors have x along a and y in the plane of a and b, and a Born tensor is that of the atom at its site's listed position, with a row for each direction of the field. An element's sites are numbered in the structure's order.", "The listed frequencies are harmonic, at Γ and transverse, with each degenerate set given once. Stability away from Γ wasn't calculated.", "The static permittivity is for a cell that keeps its shape, so it leaves out any part from a piezoelectric strain.", "The remaining notes are on the crystal's structure and ground state.", "The gap in r²SCAN is typically 20 to 30% too narrow, by our tests."], "structure": {"cell": {"a": 5.498, "b": 6.606, "c": 5.171}, "sites": [["Mg", "4a", 0.0849, 0.1234, 0], ["Ge", "4a", 0.0736, 0.6258, 0.0078], ["N", "4a", 0.0598, 0.6066, 0.3673], ["N", "4a", 0.1006, 0.1439, 0.406]], "relaxed_in": "r²SCAN", "starting_structure": "a calculated one from the Materials Project"}, "values": {"static_permittivity": 8.7, "electronic_permittivity": 4.64, "ionic_permittivity": 4.06, "refractive_index": 2.15, "principal_refractive_indices": [2.126, 2.167, 2.171], "birefringence": 0.045, "reflectance_below_the_gap": 0.134, "electronic_polarisability_Å3_per_formula_unit": 6.15, "static_permittivity_tensor": [[8.7, 0, 0], [0, 8.01, 0], [0, 0, 9.41]], "electronic_permittivity_tensor": [[4.71, 0, 0], [0, 4.52, 0], [0, 0, 4.69]], "born_charges_e": [{"site": "Mg", "mean": 1.94, "tensor": [[1.85, 0.15, 0.01], [-0.06, 1.96, 0.07], [-0.08, -0.1, 2.01]]}, {"site": "Ge", "mean": 3.11, "tensor": [[3.2, -0.41, -0.09], [0.29, 2.98, -0.41], [0.18, 0.36, 3.16]]}, {"site": "N1", "mean": -2.51, "tensor": [[-2.08, -0.04, 0.14], [-0.31, -2.49, 0.41], [0.16, 0.42, -2.96]]}, {"site": "N2", "mean": -2.55, "tensor": [[-2.97, 0.34, -0.09], [0.46, -2.45, -0.11], [-0.02, -0.1, -2.22]]}], "infrared_active_frequencies_cm-1": [167, 169, 229, 233, 236, 260, 289, 297, 298, 319, 328, 357, 368, 388, 402, 475, 490, 494, 512, 516, 537, 586, 586, 596, 617, 650, 672, 694, 715, 729, 752, 776, 793], "permittivity_that_each_adds": [0.0, 0.0, 0.0, 0.0, 0.0, 0.0, 0.01, 0.0, 0.04, 0.0, 0.03, 0.05, 0.12, 0.02, 0.01, 0.72, 0.1, 0.0, 0.0, 0.74, 0.13, 0.32, 0.52, 0.01, 0.69, 0.05, 0.01, 0.0, 0.21, 0.1, 0.15, 0.01, 0.02], "other_optical_frequencies_cm-1": [168, 199, 250, 302, 329, 375, 462, 542, 577, 649, 737, 774], "highest_polar_longitudinal_frequency_cm-1": 834}, "ground_state": {"method": "r²SCAN", "program": "dft", "energy_above_hull_meV_per_atom": 0, "magnetic_order": "none"}, "notes_on_the_results": {"notes": ["Of the 4.06 that the ions add to the mean permittivity, 0.74 comes from the vibration at 516 cm⁻¹ (kinetic energy 76% N and 19% Mg), 0.72 from that at 475 cm⁻¹ (77% N and 18% Mg) and 0.69 from that at 617 cm⁻¹ (83% N and 13% Ge). The lowest vibration that adds 0.1 or more is at 368 cm⁻¹ (68% Mg and 27% Ge), and adds 0.12. The polar vibrations' mean frequency, weighted by what each adds and taken over inverse squares, is 541 cm⁻¹. That leaves out those under 357 cm⁻¹, which together add only 0.09.", "The lowest optical vibration's kinetic energy is 72% Ge, 16% N and 12% Mg, and the highest one's 94% N.", "The remaining notes are on the crystal's structure and ground state.", "An estimate puts this formula's other structure higher. It rests on a stored DFT result in the DFT code's r²SCAN+rVV10, shifted by a fit to the scale of the DFT code's r²SCAN. Only the shift depends on a structure that a learned potential relaxed."]}, "run_times": {"this_property": ["r²SCAN DFPT Γ-point phonons, permittivity and Born charges with their ground state (16 atoms, 54 k-points, 360-point k-mesh for the field's response in a reduced basis): 4.0 min on 16 vCPUs (AMD EPYC)."]}}